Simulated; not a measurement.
{"series": "Guests making the same hops into vacancies of amorphous Pd₇₈Cu₆Si₁₆: hop 1, between sites of Pd", "what_changes": "the guest", "about": "These values are gathered from the members' own records, and the series may have further members that aren't given here. A pair of members is compared in the methods that have both. The methods disagree on it if two put it in opposite orders, each by more than any stated margin, and it's otherwise too close to tell if one is within that margin. Signs are counted likewise. A percentage is null where the mean size is within the margin. Agreement between methods doesn't show that they're right.", "quantities": [{"quantity": "the energy of putting the guest on that site, against both elements, in eV", "methods_and_checks": ["Plane-wave PAW DFT, on paths that a learned potential proposed, in cells of 100 to 120 atoms that learned potentials quenched. The other methods are single points on them, and PBEsol's and RPBE's are scaled to their own volumes. This missed its check. In 16 cases in Pd–Cu–Si and Fe–Ni–B glasses, changes between guests in the main method's mean activation over the host's own atom were set against those in measured activation energies of diffusion (as tabulated by Faupel et al., Rev. Mod. Phys., 2003). They were off by a mean of 0.92 eV, or 105% of their measured size, and 20 of the 45 over 0.3 eV had the right sign. No barrier, binding, substitution energy or vacancy's energy was checked by itself. Sites differ, and one guest's barriers in one host scatter by a median 60% of their mean."], "members": [{"member": "W", "r²SCAN": 1.18, "PBEsol": 0.91, "RPBE": 0.98}, {"member": "Ir", "r²SCAN": 0.75, "PBEsol": 0.76, "RPBE": 0.72}, {"member": "Pt", "r²SCAN": -0.04, "PBEsol": 0.02, "RPBE": -0.01}, {"member": "Au", "r²SCAN": 0.31, "PBEsol": 0.31, "RPBE": 0.31}, {"member": "Hg", "r²SCAN": 0.48, "PBEsol": 0.39, "RPBE": 0.85}, {"member": "Tl", "r²SCAN": 0.55, "PBEsol": 0.55, "RPBE": 0.68}, {"member": "Pb", "r²SCAN": 0.48, "PBEsol": 0.51, "RPBE": 0.53}, {"member": "Bi", "r²SCAN": 0.33, "PBEsol": 0.18, "RPBE": 0.21}], "agreement": {"margin": 0.05, "all methods": {"on_each_member's_sign": {"agree": 7, "disagree": 0, "too_close_to_tell": 1}, "on_each_pair's_order": {"agree": 22, "disagree": 3, "too_close_to_tell": 3}}, "PBEsol against r²SCAN": {"on_each_member's_sign": {"agree": 7, "disagree": 0, "too_close_to_tell": 1}, "on_each_pair's_order": {"agree": 25, "disagree": 0, "too_close_to_tell": 3}, "mean_difference": -0.0512, "mean_absolute_difference_as_percent_of_the_mean_size": 14.8, "mean_absolute_difference_in_changes_between_members_as_percent_of_their_mean_size": 30.8}, "RPBE against r²SCAN": {"on_each_member's_sign": {"agree": 7, "disagree": 0, "too_close_to_tell": 1}, "on_each_pair's_order": {"agree": 23, "disagree": 2, "too_close_to_tell": 3}, "mean_difference": 0.0288, "mean_absolute_difference_as_percent_of_the_mean_size": 22.6, "mean_absolute_difference_in_changes_between_members_as_percent_of_their_mean_size": 48.3}}}, {"quantity": "the guest's binding to the vacancy, positive where they attract, in eV", "methods_and_checks": ["Plane-wave PAW DFT, on paths that a learned potential proposed, in cells of 100 to 120 atoms that learned potentials quenched. The other methods are single points on them, and PBEsol's and RPBE's are scaled to their own volumes. This missed its check. In 16 cases in Pd–Cu–Si and Fe–Ni–B glasses, changes between guests in the main method's mean activation over the host's own atom were set against those in measured activation energies of diffusion (as tabulated by Faupel et al., Rev. Mod. Phys., 2003). They were off by a mean of 0.92 eV, or 105% of their measured size, and 20 of the 45 over 0.3 eV had the right sign. No barrier, binding, substitution energy or vacancy's energy was checked by itself. Sites differ, and one guest's barriers in one host scatter by a median 60% of their mean."], "members": [{"member": "W", "note": "Its record lists a doubt.", "r²SCAN": -0.24, "PBEsol": -0.25, "RPBE": -0.29}, {"member": "Ir", "r²SCAN": -0.08, "PBEsol": -0.09, "RPBE": -0.08}, {"member": "Pt", "r²SCAN": 0.0, "PBEsol": -0.01, "RPBE": -0.01}, {"member": "Au", "r²SCAN": 0.05, "PBEsol": 0.06, "RPBE": 0.05}, {"member": "Hg", "r²SCAN": 0.18, "PBEsol": 0.18, "RPBE": 0.17}, {"member": "Tl", "r²SCAN": 0.27, "PBEsol": 0.28, "RPBE": 0.26}, {"member": "Pb", "note": "Beside the vacancy the guest led to an arrangement that is lower for the host's own atom too, and that gain would count as binding."}, {"member": "Bi", "note": "Beside the vacancy the guest led to an arrangement that is lower for the host's own atom too, and that gain would count as binding."}], "agreement": {"margin": 0.05, "all methods": {"on_each_member's_sign": {"agree": 4, "disagree": 0, "too_close_to_tell": 2}, "on_each_pair's_order": {"agree": 14, "disagree": 0, "too_close_to_tell": 1}}, "PBEsol against r²SCAN": {"on_each_member's_sign": {"agree": 4, "disagree": 0, "too_close_to_tell": 2}, "on_each_pair's_order": {"agree": 14, "disagree": 0, "too_close_to_tell": 1}, "mean_difference": -0.00167, "mean_absolute_difference_as_percent_of_the_mean_size": 6.1, "mean_absolute_difference_in_changes_between_members_as_percent_of_their_mean_size": 5.0}, "RPBE against r²SCAN": {"on_each_member's_sign": {"agree": 4, "disagree": 0, "too_close_to_tell": 2}, "on_each_pair's_order": {"agree": 14, "disagree": 0, "too_close_to_tell": 1}, "mean_difference": -0.0133, "mean_absolute_difference_as_percent_of_the_mean_size": 9.8, "mean_absolute_difference_in_changes_between_members_as_percent_of_their_mean_size": 8.3}}}, {"quantity": "the hop's barrier, in eV", "methods_and_checks": ["Plane-wave PAW DFT, on paths that a learned potential proposed, in cells of 100 to 120 atoms that learned potentials quenched. The other methods are single points on them, and PBEsol's and RPBE's are scaled to their own volumes. This missed its check. In 16 cases in Pd–Cu–Si and Fe–Ni–B glasses, changes between guests in the main method's mean activation over the host's own atom were set against those in measured activation energies of diffusion (as tabulated by Faupel et al., Rev. Mod. Phys., 2003). They were off by a mean of 0.92 eV, or 105% of their measured size, and 20 of the 45 over 0.3 eV had the right sign. No barrier, binding, substitution energy or vacancy's energy was checked by itself. Sites differ, and one guest's barriers in one host scatter by a median 60% of their mean."], "members": [{"member": "W", "note": "Its record lists a doubt.", "r²SCAN": 0.21, "PBEsol": 0.2, "RPBE": 0.11}, {"member": "Ir", "r²SCAN": 0.41, "PBEsol": 0.43, "RPBE": 0.32}, {"member": "Pt", "r²SCAN": 0.31, "PBEsol": 0.43, "RPBE": 0.26}, {"member": "Au", "r²SCAN": 0.15, "PBEsol": 0.23, "RPBE": 0.13}, {"member": "Hg", "r²SCAN": 0.16, "PBEsol": 0.24, "RPBE": 0.14}, {"member": "Tl", "r²SCAN": 0.18, "PBEsol": 0.27, "RPBE": 0.15}, {"member": "Pb", "note": "Its record lists a doubt.", "r²SCAN": 0.5, "PBEsol": 0.65, "RPBE": 0.42}, {"member": "Bi", "note": "Its record lists a doubt.", "r²SCAN": 0.56, "PBEsol": 0.72, "RPBE": 0.49}], "agreement": {"margin": 0.05, "all methods": {"on_each_member's_sign": {"agree": 8, "disagree": 0}, "on_each_pair's_order": {"agree": 21, "disagree": 0, "too_close_to_tell": 7}}, "PBEsol against r²SCAN": {"on_each_member's_sign": {"agree": 8, "disagree": 0}, "on_each_pair's_order": {"agree": 21, "disagree": 0, "too_close_to_tell": 7}, "mean_difference": 0.0862, "mean_absolute_difference_as_percent_of_the_mean_size": 28.6, "mean_absolute_difference_in_changes_between_members_as_percent_of_their_mean_size": 36.8}, "RPBE against r²SCAN": {"on_each_member's_sign": {"agree": 8, "disagree": 0}, "on_each_pair's_order": {"agree": 22, "disagree": 0, "too_close_to_tell": 6}, "mean_difference": -0.0575, "mean_absolute_difference_as_percent_of_the_mean_size": 18.5, "mean_absolute_difference_in_changes_between_members_as_percent_of_their_mean_size": 20.1}}}, {"quantity": "the energy of forming the vacancy beside the guest and making the hop, over that for the host's own atom, in eV", "methods_and_checks": ["Plane-wave PAW DFT, on paths that a learned potential proposed, in cells of 100 to 120 atoms that learned potentials quenched. The other methods are single points on them, and PBEsol's and RPBE's are scaled to their own volumes. This missed its check. In 16 cases in Pd–Cu–Si and Fe–Ni–B glasses, changes between guests in the main method's mean activation over the host's own atom were set against those in measured activation energies of diffusion (as tabulated by Faupel et al., Rev. Mod. Phys., 2003). They were off by a mean of 0.92 eV, or 105% of their measured size, and 20 of the 45 over 0.3 eV had the right sign. No barrier, binding, substitution energy or vacancy's energy was checked by itself. Sites differ, and one guest's barriers in one host scatter by a median 60% of their mean."], "members": [{"member": "W", "note": "Its record lists a doubt.", "r²SCAN": 0.19, "PBEsol": 0.08, "RPBE": 0.17}, {"member": "Ir", "r²SCAN": 0.23, "PBEsol": 0.15, "RPBE": 0.18}, {"member": "Pt", "r²SCAN": 0.05, "PBEsol": 0.07, "RPBE": 0.05}, {"member": "Au", "r²SCAN": -0.16, "PBEsol": -0.2, "RPBE": -0.14}, {"member": "Hg", "r²SCAN": -0.27, "PBEsol": -0.31, "RPBE": -0.25}, {"member": "Tl", "r²SCAN": -0.34, "PBEsol": -0.38, "RPBE": -0.33}, {"member": "Pb", "note": "Beside the vacancy the guest led to an arrangement that is lower for the host's own atom too, and that gain would count as binding."}, {"member": "Bi", "note": "Beside the vacancy the guest led to an arrangement that is lower for the host's own atom too, and that gain would count as binding."}], "agreement": {"margin": 0.05, "all methods": {"on_each_member's_sign": {"agree": 5, "disagree": 0, "too_close_to_tell": 1}, "on_each_pair's_order": {"agree": 13, "disagree": 0, "too_close_to_tell": 2}}, "PBEsol against r²SCAN": {"on_each_member's_sign": {"agree": 5, "disagree": 0, "too_close_to_tell": 1}, "on_each_pair's_order": {"agree": 13, "disagree": 0, "too_close_to_tell": 2}, "mean_difference": -0.0483, "mean_absolute_difference_as_percent_of_the_mean_size": 26.6, "mean_absolute_difference_in_changes_between_members_as_percent_of_their_mean_size": 17.3}, "RPBE against r²SCAN": {"on_each_member's_sign": {"agree": 5, "disagree": 0, "too_close_to_tell": 1}, "on_each_pair's_order": {"agree": 14, "disagree": 0, "too_close_to_tell": 1}, "mean_difference": -0.00333, "mean_absolute_difference_as_percent_of_the_mean_size": 9.7, "mean_absolute_difference_in_changes_between_members_as_percent_of_their_mean_size": 10.8}}}]}